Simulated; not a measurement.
{"formula": "TlFe2S3", "space_group": "P2_1/m", "property": "magnetocrystalline anisotropy and orbital moments", "method": {"name": "r²SCAN with spin–orbit coupling, by second variation with a local stand-in for r²SCAN's exchange–correlation kernel in the spins' response", "program": "dft", "known_error": "On insulators with first-row d³ or high-spin d⁵ ions in our tests, it missed the measured anisotropy by up to 0.35 meV per magnetic atom."}, "notes": ["Orbital moments are means over a site's atoms, within atomic spheres, in second variation, and positive where parallel to the atom's spin.", "With so heavy an element, second variation can be a third off a self-consistent result.", "The finest k-mesh has 240 points, with 293 empty bands and a smearing of 0.05 eV.", "The remaining notes are on the crystal's structure and ground state.", "r²SCAN can choose the wrong magnetic order, or give one to a crystal that really has none."], "caution": "Some of these results are doubtful; see the notes after them.", "structure": {"cell": {"a": 7.185, "b": 5.47, "c": 7.228, "beta": 102.86}, "sites": [["Tl", "2e", 0.1711, 0.25, 0.3473], ["Fe", "4f", 0.364, 0.5001, 0.8424], ["S", "2e", 0.1162, 0.25, 0.7911], ["S", "2e", 0.6298, 0.25, 0.8993], ["S", "2e", 0.6311, 0.25, 0.3967]], "relaxed_in": "r²SCAN", "starting_structure": "a measured one from the Crystallography Open Database"}, "values": {"anisotropy_constant_MJ_per_m3": 0.11, "anisotropy_energy_meV_per_magnetic_atom": 0.048, "easy_axis": "[1 0 −0.14]", "hard_axis": "b", "direction_is_clear_of_the_known_error": false, "orbital_moments_μB": {"spins along [1 0 −0.14]": {"Fe": 0.034}, "spins along [0.35 0 1]": {"Fe": 0.034}}}, "ground_state": {"method": "r²SCAN", "program": "dft", "energy_above_hull_meV_per_atom": 0, "magnetic_order": "antiferromagnetic"}, "notes_on_the_results": {"notes": ["In the calculated order, spins are parallel out to 2.65 Å, and opposed in all of the Fe–Fe pairs at 2.73 Å and in all at 3.81 Å. The real crystal's pattern can be another.", "Spin–orbit coupling is added to the collinear state by second variation. In r²SCAN the spin moments within atomic spheres are Fe ±3.07 μB. Without spin–orbit coupling, and on a rough k-mesh, the gap is about 1.3 eV.", "The easiest direction comes out as [1 0 −0.14]. Spins along [0.35 0 1] cost 0.048 meV per magnetic atom more, and along b, the hardest, 0.117. The barrier between the first two is K = 0.111 MJ/m³. K is less than semilocal functionals usually miss by in an insulator, so which direction is easier isn't settled.", "In meV per magnetic atom, the energy along [0.35 0 1] less that along [1 0 −0.14] is made of +0.071 from spin–orbit coupling in second variation and −0.023 from the dipolar fields of every atom's moment, an anion's too (without a sample's shape). Half the change in each element's spin–orbit energy is Tl +0.006, Fe +0.065, S +0.001. That splits what two elements cause together equally between them, and would add up to the first part if second order were exact.", "The anisotropy is for 0 K, and includes the dipolar energy. We haven't tested the orbital moments against measurements. The anisotropy belongs to the distorted crystal, and can be quite different in space group Cmcm, with which the relaxation began.", "The remaining notes are on the crystal's structure and ground state.", "The crystal's relaxation began in space group Cmcm with 12 atoms in the primitive cell, and didn't keep that symmetry.", "Without a U, the gap in r²SCAN of a compound with moments on an open d shell can be several times too narrow."]}, "run_times": {"this_property": ["r²SCAN single point with force-theorem magnetic anisotropy, 2 runs (24 atoms, 30 k-points, spin-polarised): 76 s and 5.8 min (240-point k-mesh for the non-self-consistent bands) on 16 vCPUs (AMD EPYC).", "pymatgen, Ewald sums of magnetic dipoles: 1 s on 4 vCPUs (Intel Xeon).", "Together these used 1.9 vCPU-hours."]}}